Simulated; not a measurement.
{"formula": "Tl2PbNpI8", "space_group": "P2/m", "property": "electric field gradients and quadrupole couplings", "method": {"name": "r²SCAN+U (U = 1 eV on Np)", "program": "dft", "known_error": "In our tests on 74 crystals, none a known magnet or with a U, 83 quadrupole couplings lay typically 10% from the measured ones, but small ones can be far off, and in four salts with nearly degenerate d orbitals Fe's Mössbauer splittings were mostly 1.6 to 3 times too large."}, "notes": ["The gradients are for atoms at rest. Vzz is the tensor's principal value of largest size. A coupling is the size of eQVzz/h, for the isotope's tabulated quadrupole moment Q (Stone, IAEA, INDC(NDS)-0833, 2021). A site's number counts its element's sites in the structure's order.", "Spin–orbit coupling is left out, which can move the gradients at and beside Tl, Pb, Np and I. In our tests it moved some heavy elements' by next to nothing, and Bi's in Bi₂Se₃ by over half.", "We haven't compared a gradient at Tl and Pb with measurement, so the known error doesn't cover it.", "The gradients are those of the magnetic state, whose order, uneven filling of the orbitals or slight distortion can give a site a gradient or an asymmetry that the structure's symmetry forbids. Where it makes a site's atoms differ, the largest is given. An NQR line leaves out the hyperfine field of that order, which would split it.", "The remaining notes are on the crystal's structure and ground state.", "The ground state's moments on neptunium are the spins alone, without the orbital moments that spin–orbit coupling brings. The real moments on neptunium, and their order, may be quite different, or they may vanish.", "r²SCAN+U can choose the wrong magnetic order, or give one to a crystal that really has none."], "caution": "The crystal's structure or ground state is in some doubt; see the notes after the results.", "structure": {"cell": {"a": 7.466, "b": 9.377, "c": 8.174, "beta": 90.87}, "sites": [["Tl", "2i", 0, 0.2463, 0], ["Pb", "1g", 0.5, 0, 0.5], ["Np", "1h", 0.5, 0.5, 0.5], ["I", "2m", 0.2588, 0, 0.1735], ["I", "2n", 0.2935, 0.5, 0.1878], ["I", "4o", 0.2587, 0.2671, 0.6336]], "relaxed_in": "r²SCAN+U (U = 1 eV on Np)", "starting_structure": "a calculated one from the Alexandria database"}, "values": {"sites": {"Tl": {"Vzz_1e21_V_per_m2": 12.2, "asymmetry": 0.2}, "Pb": {"Vzz_1e21_V_per_m2": -18.3, "asymmetry": 0.24}, "Np": {"Vzz_1e21_V_per_m2": null}, "I1": {"Vzz_1e21_V_per_m2": 28.0, "asymmetry": 0.52, "Vzz_axis": "towards a neighbouring Pb", "isotope": "127I", "quadrupole_coupling_size_MHz": 466, "highest_NQR_line_MHz": 134}, "I2": {"Vzz_1e21_V_per_m2": 22.0, "asymmetry": 0.19, "Vzz_axis": "towards a neighbouring Np", "isotope": "127I", "quadrupole_coupling_size_MHz": 365, "highest_NQR_line_MHz": 109}, "I3": {"Vzz_1e21_V_per_m2": -23.4, "asymmetry": 0.13, "Vzz_axis": "at 85° to its shortest bond (to Np)", "isotope": "127I", "quadrupole_coupling_size_MHz": 390, "highest_NQR_line_MHz": 117}}}, "ground_state": {"method": "r²SCAN+U", "program": "dft", "energy_above_hull_meV_per_atom": 60, "magnetic_order": "antiferromagnetic", "kind_of_order_is_decided_in_this_method": false}, "notes_on_the_results": {"notes": ["In 10²¹ V/m², Vzz comes out as −8.3 (asymmetry 0.79) at Np. That isn't given as a value, since the f shell may be partly filled, and this calculation can't be relied on for which of its orbitals are filled.", "By Löwdin's projections, I1's p orbital along the axis of Vzz holds 1.63 electrons, and the two across it 1.86 each on average; I2's p orbital along the axis of Vzz holds 1.60 electrons, and the two across it 1.80 each on average; I3's p orbital along the axis of Vzz holds 1.85 electrons, and the two across it 1.67 each on average. These counts move charge from anions to cations, so they compare only between sites with like neighbours, and to about 0.03 electron. In our tests such counts followed large changes of a gradient, but not always those of about 10%.", "The remaining notes are on the crystal's structure and ground state.", "The magnetic order is undecided, since the lowest states are too close to rank with confidence. The spins lie 7.5 Å or more apart and hardly couple, so they would be paramagnetic at all but the lowest temperatures.", "The gap depends on the order: in r²SCAN+U and on the same k-points, another state, with a net moment of 3.0 μB per formula unit, has a gap that is 0.10 eV narrower.", "The electrons with a U may settle in several states, and this is the lowest that a search found in this cell.", "The ground state's band edges weren't searched for again with spin–orbit coupling, so its gap with that may be too wide."]}, "run_times": {"this_property": ["r²SCAN+U single point with electric field gradients (24 atoms, 36 k-points, spin-polarised): 1.7 min on 16 vCPUs (Intel Xeon).", "r²SCAN+U single point (24 atoms, 36 k-points, spin-polarised): 2.7 min on 16 vCPUs (Intel Xeon).", "Together these used 70 vCPU-minutes."]}}